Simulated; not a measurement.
{"material": "In₀.₄₃₇₅Al₀.₅₆₂₅As₀.₈₇₅P₀.₁₂₅/MgS₀.₅₆₂₅Se₀.₁₂₅Te₀.₃₁₂₅ on InP(110)", "family": "junctions between semiconductors of different families", "design": {"substrate": "InP", "face": "110", "first": "In0.4375Al0.5625As0.875P0.125", "second": "MgS0.5625Se0.125Te0.3125"}, "junction": "In₀.₄₃₇₅Al₀.₅₆₂₅As₀.₈₇₅P₀.₁₂₅/MgS₀.₅₆₂₅Se₀.₁₂₅Te₀.₃₁₂₅ on InP(110)", "substrate": "InP", "face": "110", "method": "VASP. Each layer is strained to the substrate's lattice and relaxed in r²SCAN+rVV10. Its band edges are HSE06's, plus the shift that spin–orbit coupling gives the valence edge in r²SCAN. A superlattice of the two, relaxed in r²SCAN, lines them up. An alloy's conduction edge is the centre of its lowest unfolded valley. Its valence edge comes from the centre of its cell's three top levels, split again by the standard three-band formula, with its parents' calculated splitting under this strain and the cell's own strength of spin–orbit coupling.", "check_against_measurements": {"summary": "Against 14 measured junctions between families, the barrier for holes missed by 0.38 eV on average and by up to 0.75. Ten have germanium or its tin alloy as one side, six of them from one laboratory, and all ten steps came out too large in size. Only two join a III–V to a II–VI, and both came out about 0.2 eV too small. The other two, with silicon and copper chloride, came out 0.6 eV too small, and silicon-rich layers were left out of these rules after that was seen. Ten were measured on (001), where the offset depends on the interface's make-up, and all were calculated on (110). Barriers for electrons missed by 0.34 on average, their changes were no better than predicting none, and the gaps weren't scored.", "properties": {"barrier for holes": {"bar": "missed, with values 0.38 eV off on average against a bar of 0.34, though its error in a change is 0.17 where predicting no change has 0.49", "least_change_taken_as_resolved": "0.65 eV"}}, "failed": {"barrier for electrons": "an error in a change of 0.34 eV, against a bar of 0.17 and 0.33 for predicting no change"}}, "limits": "The atoms are at rest and the interfaces abrupt. Each layer is taken as coherent and uniform, whether or not it could be grown so. This method's gaps are mostly too small, by up to about 0.3 eV in cubic III–V compounds, 0.5 in cubic II–VI ones and 0.9 in ZnO, so it can close a narrow gap that is really open. Real interfaces between families mix and dope each other, which is left out. Against the centre of the top levels in cells of 256 atoms, in r²SCAN without spin–orbit coupling, an alloy's valence edge was mostly within 0.04 eV, but up to 0.12 too low in alloys of very unlike anions, whose highest, partly localised level lay up to 0.18 above it. The small cell also mixes the valleys, so the conduction edge can lie 0.3 eV above the cell's lowest level, and is then uncertain by about 0.1.", "definition": "A barrier is the step in energy that a carrier meets in passing from the first layer into the second, as the mean of the superlattice's two interfaces. For electrons it is the second layer's conduction edge less the first's, and for holes the first layer's valence edge less the second's.", "barriers_eV": {"HSE06": {"electrons": 0.376, "holes": 1.031}, "HSE06 with spin–orbit coupling": {"electrons": 0.376, "holes": 0.964}}, "alignment_as_calculated": "of type I, with both carriers in the first layer, though its smaller barrier is near enough to zero for the method's error to change the type", "first_layer": {"material": "In0.4375Al0.5625As0.875P0.125", "cell": "one special quasirandom structure of 32 atoms", "unstrained_a_by_Vegards_law_A": 5.824, "mean_strain_in_plane_percent": 1.05, "strain_along_growth_axis_percent": -0.8, "mean_tensile_stress_in_plane_GPa": 1.7, "mean_bond_lengths_A": {"Al–As": 2.477, "Al–P": 2.418, "In–As": 2.627, "In–P": 2.574}, "band_gap_eV": {"HSE06": 1.605, "HSE06 with spin–orbit coupling": 1.541}, "HSE06_valleys_above_conduction_edge_eV": {"Γ": [0.0], "X": [0.45, 0.46, 0.37], "Δ": [0.54, 0.54, 0.47], "L": [0.48, 0.48, 0.62, 0.61]}, "splitting_of_top_two_valence_bands_from_its_parents_under_this_strain_eV": 0.087, "small_cells_own_highest_level_above_the_valence_edge_eV": 0.015, "structure_before_relaxing": {"cell_A": [[8.323, 0.0, 0.0], [0.0, 11.77, 0.0], [0.0, 0.0, 8.185]], "symbols": ["In", "As", "In", "As", "In", "P", "Al", "As", "In", "As", "In", "As", "Al", "As", "Al", "As", "In", "As", "Al", "P", "Al", "As", "Al", "As", "Al", "As", "In", "As", "Al", "As", "Al", "As"], "positions_A": [[0.0, 0.0, 1.023], [0.0, 1.471, 3.069], [2.081, 2.942, 3.069], [2.081, 4.414, 1.023], [0.0, 0.0, 5.116], [0.0, 1.471, 7.162], [2.081, 2.942, 7.162], [2.081, 4.414, 5.116], [0.0, 5.885, 1.023], [0.0, 7.356, 3.069], [2.081, 8.828, 3.069], [2.081, 10.299, 1.023], [0.0, 5.885, 5.116], [0.0, 7.356, 7.162], [2.081, 8.828, 7.162], [2.081, 10.299, 5.116], [4.161, 0.0, 1.023], [4.161, 1.471, 3.069], [6.242, 2.942, 3.069], [6.242, 4.414, 1.023], [4.161, 0.0, 5.116], [4.161, 1.471, 7.162], [6.242, 2.942, 7.162], [6.242, 4.414, 5.116], [4.161, 5.885, 1.023], [4.161, 7.356, 3.069], [6.242, 8.828, 3.069], [6.242, 10.299, 1.023], [4.161, 5.885, 5.116], [4.161, 7.356, 7.162], [6.242, 8.828, 7.162], [6.242, 10.299, 5.116]]}, "structure_after_relaxing": {"cell_A": [[8.323, 0.0, 0.0], [0.0, 11.77, 0.0], [0.0, 0.0, 8.171]], "symbols": ["In", "As", "In", "As", "In", "P", "Al", "As", "In", "As", "In", "As", "Al", "As", "Al", "As", "In", "As", "Al", "P", "Al", "As", "Al", "As", "Al", "As", "In", "As", "Al", "As", "Al", "As"], "positions_A": [[-0.014, 0.057, 0.935], [-0.11, 1.587, 3.054], [2.114, 2.983, 3.1], [2.182, 4.41, 0.908], [-0.023, 0.066, 5.187], [-0.01, 1.713, 7.154], [2.057, 2.956, 7.123], [2.072, 4.518, 5.231], [-0.057, 5.813, 0.964], [-0.004, 7.235, 3.159], [2.115, 8.763, 3.092], [2.071, 10.228, 0.922], [-0.02, 5.853, 5.157], [-0.011, 7.437, 7.043], [2.115, 8.774, 7.121], [2.182, 10.344, 5.208], [4.175, 0.019, 0.969], [4.272, 1.471, 3.161], [6.206, 3.02, 3.048], [6.137, 4.324, 1.0], [4.183, 0.036, 5.158], [4.164, 1.61, 7.046], [6.255, 2.988, 7.165], [6.246, 4.429, 5.13], [4.222, 5.793, 0.962], [4.171, 7.119, 3.053], [6.212, 8.772, 3.103], [6.252, 10.205, 0.916], [4.179, 5.839, 5.16], [4.183, 7.325, 7.155], [6.216, 8.77, 7.12], [6.138, 10.32, 5.225]]}}, "second_layer": {"material": "MgS0.5625Se0.125Te0.3125", "cell": "one special quasirandom structure of 32 atoms", "unstrained_a_by_Vegards_law_A": 5.934, "mean_strain_in_plane_percent": -0.83, "strain_along_growth_axis_percent": 0.66, "mean_tensile_stress_in_plane_GPa": -0.4, "mean_bond_lengths_A": {"Mg–S": 2.47, "Mg–Se": 2.583, "Mg–Te": 2.738}, "band_gap_eV": {"HSE06": 3.012, "HSE06 with spin–orbit coupling": 2.881}, "HSE06_valleys_above_conduction_edge_eV": {"Γ": [0.0], "X": [0.42, 0.41, 0.38], "Δ": [0.6, 0.6, 0.56], "L": [1.46, 1.46, 1.38, 1.36]}, "splitting_of_top_two_valence_bands_from_its_parents_under_this_strain_eV": 0.06, "small_cells_own_highest_level_above_the_valence_edge_eV": 0.154, "structure_before_relaxing": {"cell_A": [[8.323, 0.0, 0.0], [0.0, 11.77, 0.0], [0.0, 0.0, 8.434]], "symbols": ["Mg", "S", "Mg", "S", "Mg", "S", "Mg", "S", "Mg", "S", "Mg", "S", "Mg", "Te", "Mg", "Te", "Mg", "S", "Mg", "S", "Mg", "Se", "Mg", "Te", "Mg", "Te", "Mg", "S", "Mg", "Te", "Mg", "Se"], "positions_A": [[0.0, 0.0, 1.054], [0.0, 1.471, 3.163], [2.081, 2.942, 3.163], [2.081, 4.414, 1.054], [0.0, 0.0, 5.271], [0.0, 1.471, 7.38], [2.081, 2.942, 7.38], [2.081, 4.414, 5.271], [0.0, 5.885, 1.054], [0.0, 7.356, 3.163], [2.081, 8.828, 3.163], [2.081, 10.299, 1.054], [0.0, 5.885, 5.271], [0.0, 7.356, 7.38], [2.081, 8.828, 7.38], [2.081, 10.299, 5.271], [4.161, 0.0, 1.054], [4.161, 1.471, 3.163], [6.242, 2.942, 3.163], [6.242, 4.414, 1.054], [4.161, 0.0, 5.271], [4.161, 1.471, 7.38], [6.242, 2.942, 7.38], [6.242, 4.414, 5.271], [4.161, 5.885, 1.054], [4.161, 7.356, 3.163], [6.242, 8.828, 3.163], [6.242, 10.299, 1.054], [4.161, 5.885, 5.271], [4.161, 7.356, 7.38], [6.242, 8.828, 7.38], [6.242, 10.299, 5.271]]}, "structure_after_relaxing": {"cell_A": [[8.323, 0.0, 0.0], [0.0, 11.77, 0.0], [0.0, 0.0, 8.448]], "symbols": ["Mg", "S", "Mg", "S", "Mg", "S", "Mg", "S", "Mg", "S", "Mg", "S", "Mg", "Te", "Mg", "Te", "Mg", "S", "Mg", "S", "Mg", "Se", "Mg", "Te", "Mg", "Te", "Mg", "S", "Mg", "Te", "Mg", "Se"], "positions_A": [[0.009, 0.071, 1.068], [0.01, 1.484, 3.087], [2.072, 2.848, 3.131], [2.03, 4.258, 1.09], [-0.101, 0.326, 5.271], [0.007, 1.468, 7.473], [1.976, 2.952, 7.41], [2.021, 4.225, 5.232], [-0.001, 5.693, 1.228], [-0.007, 7.327, 3.093], [1.909, 8.842, 2.964], [2.045, 10.455, 1.122], [0.194, 5.905, 5.097], [-0.003, 7.316, 7.453], [2.081, 9.051, 7.595], [2.054, 10.424, 5.223], [4.157, -0.026, 1.14], [4.149, 1.496, 3.077], [6.245, 2.761, 2.982], [6.288, 4.283, 1.097], [4.272, 0.251, 5.193], [4.127, 1.482, 7.473], [6.305, 2.831, 7.597], [6.31, 4.258, 5.26], [4.16, 5.519, 1.06], [4.173, 7.327, 3.112], [6.416, 8.938, 3.106], [6.282, 10.437, 1.109], [3.981, 5.687, 5.279], [4.177, 7.326, 7.45], [6.255, 9.121, 7.458], [6.278, 10.444, 5.232]]}}, "superlattice_before_relaxing": {"cell_A": [[8.323, 0.0, 0.0], [0.0, 11.77, 0.0], [0.0, 0.0, 33.237]], "symbols": ["In", "As", "In", "As", "In", "P", "Al", "As", "In", "As", "In", "As", "Al", "As", "Al", "As", "In", "As", "Al", "P", "Al", "As", "Al", "As", "Al", "As", "In", "As", "Al", "As", "Al", "As", "In", "As", "In", "As", "In", "P", "Al", "As", "In", "As", "In", "As", "Al", "As", "Al", "As", "In", "As", "Al", "P", "Al", "As", "Al", "As", "Al", "As", "In", "As", "Al", "As", "Al", "As", "Mg", "S", "Mg", "S", "Mg", "S", "Mg", "S", "Mg", "S", "Mg", "S", "Mg", "Te", "Mg", "Te", "Mg", "S", "Mg", "S", "Mg", "Se", "Mg", "Te", "Mg", "Te", "Mg", "S", "Mg", "Te", "Mg", "Se", "Mg", "S", "Mg", "S", "Mg", "S", "Mg", "S", "Mg", "S", "Mg", "S", "Mg", "Te", "Mg", "Te", "Mg", "S", "Mg", "S", "Mg", "Se", "Mg", "Te", "Mg", "Te", "Mg", "S", "Mg", "Te", "Mg", "Se"], "positions_A": [[8.308, 0.057, 0.935], [8.213, 1.587, 3.054], [2.114, 2.983, 3.1], [2.182, 4.41, 0.908], [8.3, 0.066, 5.187], [8.313, 1.713, 7.154], [2.057, 2.956, 7.123], [2.072, 4.518, 5.231], [8.266, 5.813, 0.964], [8.319, 7.235, 3.159], [2.115, 8.763, 3.092], [2.071, 10.228, 0.922], [8.303, 5.853, 5.157], [8.312, 7.437, 7.043], [2.115, 8.774, 7.121], [2.182, 10.344, 5.208], [4.175, 0.019, 0.969], [4.272, 1.471, 3.161], [6.206, 3.02, 3.048], [6.137, 4.324, 1.0], [4.183, 0.036, 5.158], [4.164, 1.61, 7.046], [6.255, 2.988, 7.165], [6.246, 4.429, 5.13], [4.222, 5.793, 0.962], [4.171, 7.119, 3.053], [6.212, 8.772, 3.103], [6.252, 10.205, 0.916], [4.179, 5.839, 5.16], [4.183, 7.325, 7.155], [6.216, 8.77, 7.12], [6.138, 10.32, 5.225], [8.308, 0.057, 9.105], [8.213, 1.587, 11.225], [2.114, 2.983, 11.271], [2.182, 4.41, 9.079], [8.3, 0.066, 13.358], [8.313, 1.713, 15.325], [2.057, 2.956, 15.293], [2.072, 4.518, 13.401], [8.266, 5.813, 9.134], [8.319, 7.235, 11.33], [2.115, 8.763, 11.263], [2.071, 10.228, 9.093], [8.303, 5.853, 13.328], [8.312, 7.437, 15.213], [2.115, 8.774, 15.292], [2.182, 10.344, 13.378], [4.175, 0.019, 9.14], [4.272, 1.471, 11.332], [6.206, 3.02, 11.219], [6.137, 4.324, 9.171], [4.183, 0.036, 13.329], [4.164, 1.61, 15.217], [6.255, 2.988, 15.336], [6.246, 4.429, 13.301], [4.222, 5.793, 9.133], [4.171, 7.119, 11.224], [6.212, 8.772, 11.274], [6.252, 10.205, 9.087], [4.179, 5.839, 13.331], [4.183, 7.325, 15.325], [6.216, 8.77, 15.29], [6.138, 10.32, 13.396], [0.009, 0.071, 17.41], [0.01, 1.484, 19.428], [2.072, 2.848, 19.473], [2.03, 4.258, 17.432], [8.221, 0.326, 21.612], [0.007, 1.468, 23.814], [1.976, 2.952, 23.751], [2.021, 4.225, 21.574], [8.322, 5.693, 17.57], [8.316, 7.327, 19.435], [1.909, 8.842, 19.306], [2.045, 10.455, 17.464], [0.194, 5.905, 21.438], [8.32, 7.316, 23.794], [2.081, 9.051, 23.937], [2.054, 10.424, 21.565], [4.157, 11.744, 17.481], [4.149, 1.496, 19.419], [6.245, 2.761, 19.324], [6.288, 4.283, 17.438], [4.272, 0.251, 21.534], [4.127, 1.482, 23.814], [6.305, 2.831, 23.938], [6.31, 4.258, 21.601], [4.16, 5.519, 17.402], [4.173, 7.327, 19.453], [6.416, 8.938, 19.448], [6.282, 10.437, 17.45], [3.981, 5.687, 21.62], [4.177, 7.326, 23.791], [6.255, 9.121, 23.799], [6.278, 10.444, 21.573], [0.009, 0.071, 25.857], [0.01, 1.484, 27.876], [2.072, 2.848, 27.92], [2.03, 4.258, 25.88], [8.221, 0.326, 30.06], [0.007, 1.468, 32.262], [1.976, 2.952, 32.199], [2.021, 4.225, 30.022], [8.322, 5.693, 26.017], [8.316, 7.327, 27.882], [1.909, 8.842, 27.753], [2.045, 10.455, 25.912], [0.194, 5.905, 29.886], [8.32, 7.316, 32.242], [2.081, 9.051, 32.384], [2.054, 10.424, 30.012], [4.157, 11.744, 25.929], [4.149, 1.496, 27.866], [6.245, 2.761, 27.772], [6.288, 4.283, 25.886], [4.272, 0.251, 29.982], [4.127, 1.482, 32.262], [6.305, 2.831, 32.386], [6.31, 4.258, 30.049], [4.16, 5.519, 25.85], [4.173, 7.327, 27.901], [6.416, 8.938, 27.895], [6.282, 10.437, 25.898], [3.981, 5.687, 30.068], [4.177, 7.326, 32.239], [6.255, 9.121, 32.247], [6.278, 10.444, 30.021]]}, "superlattice_after_relaxing": {"cell_A": [[8.323, 0.0, 0.0], [0.0, 11.77, 0.0], [0.0, 0.0, 33.237]], "symbols": ["In", "As", "In", "As", "In", "P", "Al", "As", "In", "As", "In", "As", "Al", "As", "Al", "As", "In", "As", "Al", "P", "Al", "As", "Al", "As", "Al", "As", "In", "As", "Al", "As", "Al", "As", "In", "As", "In", "As", "In", "P", "Al", "As", "In", "As", "In", "As", "Al", "As", "Al", "As", "In", "As", "Al", "P", "Al", "As", "Al", "As", "Al", "As", "In", "As", "Al", "As", "Al", "As", "Mg", "S", "Mg", "S", "Mg", "S", "Mg", "S", "Mg", "S", "Mg", "S", "Mg", "Te", "Mg", "Te", "Mg", "S", "Mg", "S", "Mg", "Se", "Mg", "Te", "Mg", "Te", "Mg", "S", "Mg", "Te", "Mg", "Se", "Mg", "S", "Mg", "S", "Mg", "S", "Mg", "S", "Mg", "S", "Mg", "S", "Mg", "Te", "Mg", "Te", "Mg", "S", "Mg", "S", "Mg", "Se", "Mg", "Te", "Mg", "Te", "Mg", "S", "Mg", "Te", "Mg", "Se"], "positions_A": [[8.297, 0.097, 1.112], [8.208, 1.701, 3.167], [2.113, 3.082, 3.199], [2.188, 4.381, 0.94], [8.298, 0.151, 5.287], [8.311, 1.809, 7.252], [2.053, 3.06, 7.235], [2.069, 4.627, 5.336], [8.281, 5.723, 1.225], [8.316, 7.359, 3.258], [2.113, 8.891, 3.201], [2.078, 10.375, 1.056], [8.304, 5.979, 5.274], [8.314, 7.547, 7.169], [2.113, 8.882, 7.253], [2.181, 10.438, 5.339], [4.185, 0.084, 1.164], [4.273, 1.586, 3.307], [6.206, 3.122, 3.248], [6.126, 4.342, 1.229], [4.182, 0.122, 5.283], [4.166, 1.711, 7.162], [6.259, 3.091, 7.294], [6.248, 4.553, 5.291], [4.204, 5.728, 1.247], [4.158, 7.234, 3.188], [6.202, 8.892, 3.13], [6.242, 10.308, 0.915], [4.176, 5.956, 5.291], [4.18, 7.439, 7.273], [6.216, 8.879, 7.234], [6.136, 10.399, 5.308], [8.308, 0.168, 9.218], [8.212, 1.712, 11.331], [2.118, 3.102, 11.427], [2.181, 4.505, 9.206], [8.304, 0.182, 13.453], [8.317, 1.714, 15.489], [2.031, 2.979, 15.435], [2.079, 4.625, 13.591], [8.269, 5.918, 9.258], [8.32, 7.333, 11.46], [2.117, 8.862, 11.38], [2.07, 10.339, 9.219], [8.306, 5.983, 13.482], [8.32, 7.524, 15.405], [2.093, 8.879, 15.339], [2.182, 10.474, 13.47], [4.176, 0.129, 9.266], [4.278, 1.586, 11.457], [6.205, 3.141, 11.324], [6.137, 4.432, 9.283], [4.181, 0.174, 13.472], [4.16, 1.64, 15.437], [6.285, 2.974, 15.319], [6.245, 4.543, 13.396], [4.22, 5.892, 9.226], [4.17, 7.218, 11.298], [6.209, 8.876, 11.42], [6.253, 10.309, 9.215], [4.178, 5.982, 13.414], [4.166, 7.495, 15.346], [6.233, 8.874, 15.431], [6.14, 10.441, 13.546], [0.008, -0.04, 17.313], [0.011, 1.377, 19.338], [2.075, 2.753, 19.388], [2.039, 4.269, 17.389], [8.219, 0.249, 21.527], [0.019, 1.381, 23.719], [1.993, 2.856, 23.654], [2.025, 4.111, 21.479], [8.319, 5.783, 17.341], [8.323, 7.219, 19.356], [1.914, 8.723, 19.194], [2.049, 10.241, 17.249], [0.183, 5.757, 21.322], [8.315, 7.211, 23.648], [2.082, 8.938, 23.779], [2.047, 10.339, 21.42], [4.157, 11.641, 17.359], [4.148, 1.383, 19.317], [6.244, 2.66, 19.104], [6.268, 4.296, 17.233], [4.265, 0.164, 21.441], [4.137, 1.389, 23.711], [6.318, 2.743, 23.809], [6.298, 4.117, 21.427], [4.143, 5.62, 17.144], [4.171, 7.211, 19.37], [6.419, 8.793, 19.411], [6.281, 10.23, 17.362], [3.983, 5.565, 21.532], [4.182, 7.213, 23.706], [6.255, 9.018, 23.668], [6.276, 10.364, 21.469], [0.021, -0.044, 25.743], [0.021, 1.374, 27.759], [2.071, 2.75, 27.772], [2.031, 4.178, 25.759], [8.217, 0.265, 29.975], [-0.013, 1.492, 32.141], [2.002, 2.913, 32.032], [2.021, 4.124, 29.841], [8.317, 5.603, 25.878], [8.323, 7.231, 27.743], [1.916, 8.754, 27.634], [2.051, 10.333, 25.767], [0.179, 5.751, 29.707], [8.312, 7.215, 32.03], [2.103, 8.908, 32.225], [2.04, 10.336, 29.895], [4.152, 11.637, 25.813], [4.144, 1.393, 27.74], [6.252, 2.641, 27.651], [6.287, 4.184, 25.773], [4.26, 0.151, 29.856], [4.152, 1.474, 32.084], [6.286, 2.867, 32.412], [6.309, 4.122, 29.947], [4.162, 5.432, 25.794], [4.171, 7.224, 27.878], [6.419, 8.825, 27.726], [6.282, 10.335, 25.754], [3.986, 5.539, 30.027], [4.208, 7.159, 32.255], [6.242, 8.998, 31.951], [6.281, 10.375, 29.803]]}, "run_times": ["r²SCAN+rVV10 relaxation of a strained layer in VASP, 2 runs (32 atoms): 1,800 to 2,793 s each on 16 vCPUs (AMD EPYC).", "r²SCAN and HSE06 levels of a strained layer in VASP, 2 runs (32 atoms): 913 to 1,310 s each on 16 vCPUs (AMD EPYC).", "r²SCAN levels of a strained layer, without and with spin–orbit coupling, in VASP, 2 runs (32 atoms): 332 to 833 s each on 16 vCPUs (AMD EPYC).", "r²SCAN relaxation of the superlattice in VASP (128 atoms): 2,750 s on 60 vCPUs (AMD EPYC)."]}